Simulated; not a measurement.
{"formula": "Ag2SnTe2S", "space_group": "Cmc2_1", "property": "surface energy and band edges", "of": {"face": "(0 0 1)", "terminations": ["S, with 2 Te at 0.16 Å beneath it as cut", "Ag2Sn, with 2 Te at 0.82 Å beneath it as cut"]}, "method": {"name": "r²SCAN+rVV10 on a slab", "program": "dft"}, "notes": ["The cut breaks 4.0 Ag–Te (2.75 Å) and 2.0 Sn–S (2.56 Å) bonds per nm², for the two new faces together.", "The slab's two sides differ, so its energy and stress are their means, and any pair of numbers is in the order of the terminations.", "The slab is bare and stoichiometric. A learned potential (PET-OMat) chose its cut.", "The values leave out spin–orbit coupling.", "The remaining notes are on the crystal's structure and ground state.", "r²SCAN+rVV10 puts Cu's and Ag's filled d levels too high, so such a compound's gap is typically 0.6 to 1.1 eV too narrow, and can close."], "caution": "Some of these results are doubtful; see the notes after them.", "structure": {"cell": {"a": 13.343, "b": 7.507, "c": 7.085}, "sites": [["Ag", "8b", 0.1448, 0.1743, 0], ["Sn", "4a", 0, 0.3425, 0.4975], ["Te", "8b", 0.1694, 0.1762, 0.6142], ["S", "4a", 0, 0.3503, 0.1368]], "relaxed_in": "r²SCAN+rVV10", "starting_structure": "a calculated one from the Alexandria database", "slab": {"atoms": 36, "thickness_A": 21.3, "surface_cell": {"a": 7.51, "b": 7.65, "gamma": 60.6}}}, "values": {"mean_surface_energy_J_per_m2": null, "ionisation_energy_eV": null, "electron_affinity_eV": null}, "ground_state": {"method": "r²SCAN+rVV10", "program": "dft", "energy_above_hull_meV_per_atom": 72, "magnetic_order": "none"}, "notes_on_the_results": {"notes": ["As cut, the slab seems to have an electric field inside, from a polar cut or from charge that passes between its sides, and it wasn't relaxed. Another termination of this face needn't have one. Such a field tilts a slab's levels, and makes its energy depend on its thickness. So its figures are unreliable, and none is given as a value."], "on_the_method": {"known_error": "None applies, since it gives no value."}}, "run_times": {"this_property": ["The learned potential PET-OMat, first guess at the structure, which DFT may not use (12 atoms): 12 s on 4 vCPUs (AMD EPYC).", "The learned potential PET-OMat, screening and relaxations of candidate slabs, 3 runs (at most 128 atoms): from 95 s (1 face) to 8.4 min (12 faces) on 16 vCPUs (AMD EPYC), summing to 12 min.", "r²SCAN+rVV10 relaxation in a fixed cell, 9 runs (cell with vacuum): from 32 s (24 atoms, 12 k-points, 5 steps) to 11 min (72 atoms, 15 k-points, 15 steps) on 16 vCPUs (AMD EPYC), summing to 24 min.", "r²SCAN+rVV10 single point, 16 runs: from 9 s (24 atoms, 9 k-points, cell with vacuum) to 5.6 min (72 atoms, 40 k-points, cell with vacuum) on 16 vCPUs (AMD EPYC), summing to 23 min.", "r²SCAN+rVV10 single point, 4 runs: from 26 s (24 atoms, 9 k-points, cell with vacuum) to 45 s (12 atoms, 96 k-points) on 4 vCPUs (AMD EPYC), summing to 2.3 min.", "r²SCAN+rVV10 single point with band energies, 4 runs (cell with vacuum): from 53 s (36 atoms, 16 k-points, bands at 16 k-points) to 7.2 min (72 atoms, 40 k-points, bands at 17 k-points) on 16 vCPUs (AMD EPYC), summing to 10 min.", "r²SCAN+rVV10 single point with band energies, 2 runs (12 atoms, bands at 1 k-point): 18 s (48 k-points) and 23 s (64 k-points) on 4 vCPUs (AMD EPYC).", "HSE06 single point with band energies, 2 runs (12 atoms, 48 k-points): 66 s (bands at 3 k-points) and 78 s (bands at 4 k-points) on 16 vCPUs (AMD EPYC).", "HSE06 single point (12 atoms, 48 k-points): 2.5 min on 16 vCPUs (AMD EPYC).", "HSE06 single point, 2 runs (24 atoms, 9 k-points, cell with vacuum): 79 s to 1.9 min each on 16 vCPUs.", "Together these used 21 vCPU-hours.", "These runs were for 5 cuts of its faces together."]}}